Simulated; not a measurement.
{"formula": "La4MgAl", "space_group": "C2/m", "property": "Bader charges", "method": {"name": "r²SCAN, with Bader's analysis of the density", "program": "our DFT code", "known_error": "In our tests on over 100 crystals, our DFT code's and VASP's mean charges of an element differed by 0.01 e in the median, and by about 0.3 e at most, in perchlorates, where our DFT code's match a calculation with all the electrons."}, "notes": ["A Bader charge is not an oxidation state: in a salt it's usually smaller, and in an alloy it also counts how the atoms share the space.", "Our own script averages the atoms' charges, and gives any maximum of the density on a bond between two like atoms of a non-metal or metalloid to those atoms.", "Electrons between the atoms, as in an electride, count as an atom's unless the density has a maximum there.", "The remaining notes are on the crystal's structure and ground state.", "r²SCAN can give a metal moments that are too large, or that the real one lacks, and can choose the wrong order."], "caution": "The crystal's structure or ground state is in some doubt; see the notes after the results.", "structure": {"cell": {"a": 12.983, "b": 3.978, "c": 7.949, "beta": 107.92}, "sites": [["La", "4i", 0.3509, 0, 0.1844], ["La", "4i", 0.3539, 0, 0.6673], ["Mg", "2a", 0, 0, 0], ["Al", "2c", 0, 0, 0.5]], "relaxed_in": "r²SCAN", "starting_structure": "a calculated one from the Alexandria database"}, "values": {"mean_charges_e": {"La": 0.52, "Mg": -0.57, "Al": -1.53}, "mean_basin_volumes_Å3": {"La": 32.9, "Mg": 28.6, "Al": 34.9}}, "ground_state": {"method": "r²SCAN", "program": "our DFT code", "energy_above_hull_meV_per_atom": 44, "magnetic_order": "ferromagnetic", "kind_of_order_is_decided_in_this_method": false}, "notes_on_the_results": {"notes": ["The remaining notes are on the crystal's structure and ground state.", "The magnetic order is undecided, since the lowest states are too close to rank with confidence."]}, "run_times": {"this_property": ["Our DFT code, r²SCAN single point with Bader charges (6 atoms, 560 k-points, spin-polarised): 38 s on 16 vCPUs (AMD EPYC)."]}}